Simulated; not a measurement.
{"formula": "V2F7", "space_group": "C2/c", "property": "surface energy and band edges", "of": {"face": "(2 0 -1)", "terminations": ["F, with F at 0.35 Å and F at 1.09 Å beneath it as cut", "F, with F at 0.74 Å and F at 0.95 Å beneath it as cut"]}, "method": {"name": "r²SCAN+U (U = 1 eV on V) on a slab, with HSE06 for the band edges that are marked so", "program": "dft"}, "notes": ["The cut breaks 7.0 V–F (1.93 to 1.94 Å) bonds per nm², for the two new faces together.", "The slab's two sides differ, so its energy and stress are their means, and any pair of numbers is in the order of the terminations.", "The slab is bare and stoichiometric. A learned potential (PET-OMat) chose its cut and starting positions, from which r²SCAN+U relaxed it, with its middle held.", "The remaining notes are on the crystal's structure and ground state.", "In our tests on five chlorides and bromides, the gap in r²SCAN with a U was up to 1.5 eV too narrow. We have tested no fluoride, whose gap may be several eV too narrow.", "r²SCAN+U can choose the wrong magnetic order, or give one to a crystal that really has none.", "With a U, an order of the d orbitals can distort a crystal far more than it really does."], "caution": "Some of these results are doubtful; see the notes after them.", "structure": {"cell": {"a": 12.975, "b": 6.544, "c": 7.307, "beta": 123.98}, "sites": [["V", "4a", 0, 0, 0], ["V", "4c", 0.25, 0.25, 0], ["F", "4e", 0, 0.0992, 0.25], ["F", "8f", 0.1229, 0.2018, 0.0545], ["F", "8f", 0.1312, 0.1923, 0.6933], ["F", "8f", 0.2098, 0.4932, 0.4532]], "relaxed_in": "r²SCAN+U (U = 1 eV on V)", "starting_structure": "a calculated one from the Materials Project", "slab": {"atoms": 54, "thickness_A": 18.1, "surface_cell": {"a": 6.54, "b": 7.29, "gamma": 63.3}}}, "values": {"mean_surface_energy_J_per_m2": null, "ionisation_energy_eV": null, "electron_affinity_eV": null}, "ground_state": {"method": "r²SCAN+U", "program": "dft", "energy_above_hull_meV_per_atom": 7, "magnetic_order": "antiferromagnetic"}, "notes_on_the_results": {"notes": ["Those differ slightly, which adds to the error of any difference between the runs, and can by itself fail a check.", "The slab, or the cell that it's set against, may not have kept the crystal's state of spins and orbitals, since the slab has under a quarter of that cell's gap. So its figures are unreliable, and none is given as a value.", "In the slab's middle, the orbitals that have a U started from the crystal's own filling. Near its faces they went on from a thinner slab's, which had started from that too. The free atoms were slightly shaken. Some or all of the outer V ions ended in another filling than the crystal's. The outer ions' other fillings weren't searched, and one may lie lower.", "The remaining notes are on the crystal's structure and ground state.", "The crystal's relaxation began in space group Imma with 18 atoms in the primitive cell, and didn't keep that symmetry."], "on_the_method": {"known_error": "None applies, since it gives no value."}}, "run_times": {"this_property": ["The learned potential PET-OMat, first guess at the structure, which DFT may not use (18 atoms): 7 s on 4 vCPUs (AMD EPYC).", "The learned potential PET-OMat, screening and relaxations of candidate slabs, 4 runs: from 2.8 min (at most 96 atoms, 1 face) to 9.5 min (at most 96 atoms, 12 faces) on 16 vCPUs, summing to 19 min.", "r²SCAN+U single point, 29 runs (spin-polarised): from 6 s (18 atoms, 45 k-points) to 39 min (54 atoms, 64 k-points, cell with vacuum) on 16 vCPUs, summing to 2.7 h.", "r²SCAN+U relaxation in a fixed cell, 18 runs (spin-polarised): from 17 s (18 atoms, 48 k-points, 5 steps) to 16 min (72 atoms, 6 k-points, cell with vacuum, 14 steps) on 16 vCPUs, summing to 77 min.", "r²SCAN+U single point with band energies (54 atoms, 16 k-points, bands at 20 k-points, spin-polarised, cell with vacuum): 4.0 min on 16 vCPUs (Intel Xeon).", "r²SCAN+U single point with band energies (18 atoms, 30 k-points, bands at 1 k-point, spin-polarised): 26 s on 4 vCPUs (Intel Xeon).", "r²SCAN+U relaxation in a fixed cell (36 atoms, 9 k-points, spin-polarised, cell with vacuum, 15 steps): 35 min on 16 vCPUs (Intel Xeon).", "HSE06 single point with band energies (18 atoms, 30 k-points, bands at 3 k-points, spin-polarised): 55 s on 16 vCPUs (AMD EPYC).", "HSE06 single point (36 atoms, 12 k-points, spin-polarised, cell with vacuum): 3.5 h on 16 vCPUs (Intel Xeon).", "Together these used 135 vCPU-hours.", "These runs were for 7 cuts of its faces together."]}}